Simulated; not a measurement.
{"formula": "NiFe2O4", "space_group": "Imma", "property": "the bulk modulus, at the volume where the RPA's energy is least", "method": {"name": "the RPA on the bulk modulus, starting from the crystal as relaxed in r²SCAN+U (U = 2.4 eV on Ni and 2.5 eV on Fe)", "program": "VASP 6.6.1; our DFT code", "by_quantity": ["bulk modulus: RPA"], "in_general": "Exact exchange plus correlation in the random-phase approximation (RPA), on r²SCAN's orbitals, at five volumes, without vibrations. The ground state's own method gives the curve's shape. Against measurements listed by Goldzak et al. (2022) and Levämäki et al. (2014), it missed on average by 2% for seven simple insulators, 4% for ten nonmagnetic transition metals and 7% for five soft metals. r²SCAN missed by 3, 8 and 6%. VASP gives the exchange and correlation energies, or our DFT code for a soft metal, and in a check the other repeats them. Our own scripts choose the cells, combine and extrapolate the runs, and fit the curve.", "caveats": ["The error is judged from the energies' scatter and their changes with the settings, and from the error of the volume, on which a modulus depends steeply. It leaves out the RPA's own error.", "The real crystal is a cubic inverse spinel, with Ni and Fe mixed on the octahedral sites. This is an ordered model of it, in Imma, whose a and b axes lie at 45° to the cube's."]}, "notes": ["The error is judged from the energies' scatter and their changes with the settings, and from the error of the volume, on which a modulus depends steeply. It leaves out the RPA's own error. The calculations went as far as 32 k-points."], "structure": {"cell": {"a": 5.931, "b": 5.904, "c": 8.333}, "sites": [["Ni", "4a", 0, 0, 0], ["Fe", "4c", 0.25, 0.25, 0.25], ["Fe", "4e", 0, 0.25, 0.6211], ["O", "8h", 0, 0.0145, 0.2481], ["O", "8i", 0.2411, 0.25, 0.0095]], "relaxed_in": "r²SCAN+U (U = 2.4 eV on Ni and 2.5 eV on Fe)", "starting_structure": "a calculated one from the Materials Project"}, "values": {"bulk_modulus_by_the_RPA_in_GPa": 187}, "notes_on_the_results": {"notes": ["VASP calculated the energy by the RPA, with exact exchange, on r²SCAN's orbitals, at 9.43, 10.42, 11.52 and 12.73 Å³ per atom. The cell's shape changes as it does under a slight pressure in r²SCAN+U. At each volume, r²SCAN+U relaxed the atoms.", "Bulk modulus by the RPA: 187 ± 25 GPa, at zero pressure and without vibrations. That is at 10.45 Å³ per atom, where its energy is least.", "From the same cells r²SCAN+U gives 198 GPa, at its own 10.42 Å³ per atom. The two methods' own moduli differ by no more than the error, so this doesn't settle which is the larger.", "At those volumes the RPA's energy lies 70, 0, 56 and 206 meV per atom above the lowest of them, and r²SCAN+U's figures are 69, 0, 60 and 222.", "A fifth volume, of 8.53 Å³ per atom, gave no energy. Started afresh, as the RPA's runs are, r²SCAN didn't reach the state that it was relaxed in. It gave up to 3.8 μB on an atom, and a gap of 0.1 eV.", "It was run with spin, in the magnetic order that it was relaxed in. r²SCAN's orbitals give it up to 3.9 μB on an atom at the smallest volume, and 4.1 at the largest.", "r²SCAN+U's curve is scaled and tilted to fit the RPA's energies, which scatter about it by 1.6 meV per atom. The symmetry is kept, so nothing here tests whether the crystal is stable."], "on_the_method": {"uncertainty_of_the_calculation": {"bulk modulus": "24 GPa"}}}, "run_times": {"this_calculation": ["Our DFT code, r²SCAN+U relaxation in a fixed cell, 8 runs (14 atoms, 300 k-points, spin-polarised): from 39 s (4 steps) to 3.0 min (6 steps) on 16 vCPUs, summing to 11 min."]}}